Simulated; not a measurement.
{"formula": "Cu3Zn3(AsO4)4", "space_group": "P2_1/c", "property": "electric field gradients and quadrupole couplings", "method": {"name": "r²SCAN+U (U = 3 eV on Cu)", "program": "dft", "known_error": "In our tests on 74 crystals, none a known magnet or with a U, 83 quadrupole couplings lay typically 10% from the measured ones, but small ones can be far off, and in four salts with nearly degenerate d orbitals Fe's Mössbauer splittings were mostly 1.6 to 3 times too large."}, "notes": ["The gradients are for atoms at rest. Vzz is the tensor's principal value of largest size. A coupling is the size of eQVzz/h, for the isotope's tabulated quadrupole moment Q (Stone, IAEA, INDC(NDS)-0833, 2021). A site's number counts its element's sites in the structure's order.", "The gradients are those of the magnetic state, whose order, uneven filling of the orbitals or slight distortion can give a site a gradient or an asymmetry that the structure's symmetry forbids. Where it makes a site's atoms differ, the largest is given. An NQR line leaves out the hyperfine field of that order, which would split it.", "The remaining notes are on the crystal's structure and ground state.", "In our tests on ten oxides and oxychlorides of divalent Cu, the gap in r²SCAN with a U missed measured ones by 0.4 eV on average, and was from 1.0 too narrow to 0.4 too wide.", "r²SCAN+U can choose the wrong magnetic order, or give one to a crystal that really has none."], "caution": "The crystal's structure or ground state is in some doubt; see the notes after the results.", "structure": {"cell": {"a": 8.523, "b": 5.089, "c": 15.432, "beta": 111.09}, "sites": [["Cu", "2a", 0, 0, 0], ["Cu", "4e", 0.2928, 0.005, 0.6223], ["Zn", "2d", 0.5, 0, 0.5], ["Zn", "4e", 0.1987, 0.5497, 0.7158], ["As", "4e", 0.0849, 0.4942, 0.8978], ["As", "4e", 0.4645, 0.5109, 0.3512], ["O", "4e", 0.004, 0.7016, 0.3956], ["O", "4e", 0.0711, 0.7139, 0.0916], ["O", "4e", 0.1068, 0.097, 0.3], ["O", "4e", 0.2543, 0.078, 0.4932], ["O", "4e", 0.3125, 0.5907, 0.2458], ["O", "4e", 0.3461, 0.1117, 0.154], ["O", "4e", 0.4061, 0.68, 0.4261], ["O", "4e", 0.4812, 0.1835, 0.3691]], "relaxed_in": "r²SCAN+U (U = 3 eV on Cu)", "starting_structure": "a calculated one from the Materials Project"}, "values": {"sites": {"Cu1": {"Vzz_1e21_V_per_m2": -10.9, "asymmetry": 0.17, "Vzz_axis": "at 89° to its shortest bond (to O)", "isotope": "63Cu", "quadrupole_coupling_size_MHz": 57.8, "highest_NQR_line_MHz": 29.0}, "Cu2": {"Vzz_1e21_V_per_m2": 21.9, "asymmetry": 0.33, "Vzz_axis": "towards a neighbouring O", "isotope": "63Cu", "quadrupole_coupling_size_MHz": 116, "highest_NQR_line_MHz": 59.2}, "Zn1": {"Vzz_1e21_V_per_m2": -5.47, "asymmetry": 0.44, "isotope": "67Zn", "quadrupole_coupling_size_MHz": 16.1, "highest_NQR_line_MHz": 4.67}, "Zn2": {"Vzz_1e21_V_per_m2": -7.23, "asymmetry": 0.7, "isotope": "67Zn", "quadrupole_coupling_size_MHz": 21.3, "highest_NQR_line_MHz": 5.94}, "As1": {"Vzz_1e21_V_per_m2": 8.04, "asymmetry": 0.67, "isotope": "75As", "quadrupole_coupling_size_MHz": 60.4, "highest_NQR_line_MHz": 32.4}, "As2": {"Vzz_1e21_V_per_m2": -7.87, "asymmetry": 0.76, "isotope": "75As", "quadrupole_coupling_size_MHz": 59.2, "highest_NQR_line_MHz": 32.4}, "O1": {"Vzz_1e21_V_per_m2": 13.2, "asymmetry": 0.49, "isotope": "17O", "quadrupole_coupling_size_MHz": 8.19, "highest_NQR_line_MHz": 2.36}, "O2": {"Vzz_1e21_V_per_m2": 9.83, "asymmetry": 0.58, "isotope": "17O", "quadrupole_coupling_size_MHz": 6.08, "highest_NQR_line_MHz": 1.73}, "O3": {"Vzz_1e21_V_per_m2": 14.7, "asymmetry": 0.33, "isotope": "17O", "quadrupole_coupling_size_MHz": 9.1, "highest_NQR_line_MHz": 2.67}, "O4": {"Vzz_1e21_V_per_m2": 13.4, "asymmetry": 0.44, "isotope": "17O", "quadrupole_coupling_size_MHz": 8.27, "highest_NQR_line_MHz": 2.4}, "O5": {"Vzz_1e21_V_per_m2": 11.8, "asymmetry": 0.71, "isotope": "17O", "quadrupole_coupling_size_MHz": 7.28, "highest_NQR_line_MHz": 2.02}, "O6": {"Vzz_1e21_V_per_m2": 11.9, "asymmetry": 0.75, "isotope": "17O", "quadrupole_coupling_size_MHz": 7.34, "highest_NQR_line_MHz": 2.02}, "O7": {"Vzz_1e21_V_per_m2": 14.4, "asymmetry": 0.34, "isotope": "17O", "quadrupole_coupling_size_MHz": 8.94, "highest_NQR_line_MHz": 2.62}, "O8": {"Vzz_1e21_V_per_m2": 13.3, "asymmetry": 0.15, "isotope": "17O", "quadrupole_coupling_size_MHz": 8.25, "highest_NQR_line_MHz": 2.46}}}, "ground_state": {"method": "r²SCAN+U", "program": "dft", "energy_above_hull_meV_per_atom": 25, "magnetic_order": "ferrimagnetic", "kind_of_order_is_decided_in_this_method": false}, "notes_on_the_results": {"notes": ["By Löwdin's projections, Cu1's d orbitals hold 9.26 electrons, and dxy + dx²−y² − (dxz + dyz)/2 − dz² is −0.66, with z along the axis of Vzz; Cu2's d orbitals hold 9.24 electrons, and dxy + dx²−y² − (dxz + dyz)/2 − dz² is +0.69, with z along the axis of Vzz. These counts move charge from anions to cations, so they compare only between sites with like neighbours, and to about 0.03 electron. A positive imbalance makes Vzz more positive, but uneven p orbitals, which aren't counted, often outweigh it.", "The remaining notes are on the crystal's structure and ground state.", "The magnetic order is undecided, since the lowest states are too close to rank with confidence.", "The gap depends on the order: in r²SCAN+U and on the same k-points, another state, with opposed spins and no net moment, has a gap that is 0.17 eV wider.", "The electrons with a U may settle in several states, and this is the lowest that a search found in this cell."]}, "run_times": {"this_property": ["r²SCAN+U single point with electric field gradients (52 atoms, 72 k-points, spin-polarised): 75 s on 16 vCPUs (AMD EPYC).", "r²SCAN+U single point (52 atoms, 72 k-points, spin-polarised): 3.9 min on 16 vCPUs (Intel Xeon).", "Together these used 82 vCPU-minutes."]}}